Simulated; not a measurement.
{"formula": "ScCoP", "space_group": "Pnma", "property": "Bader charges", "method": {"name": "r²SCAN, with Bader's analysis of the density", "program": "our DFT code", "known_error": "In our tests on over 100 crystals, our DFT code's and VASP's mean charges of an element differed by 0.01 e in the median, and by about 0.3 e at most, in perchlorates, where our DFT code's match a calculation with all the electrons."}, "notes": ["A Bader charge is not an oxidation state: in a salt it's usually smaller, and in an alloy it also counts how the atoms share the space.", "Our own script averages the atoms' charges, and gives any maximum of the density on a bond between two like atoms of a non-metal or metalloid to those atoms.", "Electrons between the atoms, as in an electride, count as an atom's unless the density has a maximum there.", "The remaining notes are on the crystal's structure and ground state.", "r²SCAN can give a metal moments that are too large, or that the real one lacks, and can choose the wrong order."], "caution": "The crystal's structure or ground state is in some doubt; see the notes after the results.", "values": {"mean_charges_e": {"Sc": 1.55, "Co": -0.21, "P": -1.34}, "mean_basin_volumes_Å3": {"Sc": 10.0, "Co": 12.7, "P": 18.3}}, "structure": {"cell": {"a": 6.261, "b": 3.785, "c": 6.927}, "sites": [["Sc", "4c", 0.0107, 0.25, 0.1886], ["Co", "4c", 0.15, 0.25, 0.5618], ["P", "4c", 0.2817, 0.25, 0.8862]], "relaxed_in": "r²SCAN", "starting_structure": "a calculated one from the Materials Project"}, "ground_state": {"method": "r²SCAN", "program": "our DFT code", "energy_above_hull_meV_per_atom": 0, "magnetic_order": "ferromagnetic"}, "notes_on_the_results": {"notes": ["The remaining notes are on the crystal's structure and ground state.", "Learned potentials relaxed some other structures of this formula and put them higher, and DFT didn't calculate them, so one may still be lower."]}, "run_times": {"this_property": ["Our DFT code, r²SCAN single point with Bader charges (12 atoms, 540 k-points, spin-polarised): 27 s on 16 vCPUs (AMD EPYC)."]}}